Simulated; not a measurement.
{"series": "Permittivity and gap: rutile TiO₂ with n times 2 Lu for Ti and 1 O vacancy, in the lowest arrangement found, stress-free", "what_changes": "the share", "about": "These values are gathered from the members' own records, and the series may have further members that aren't given here. A pair of members is compared in the methods that have both. The methods disagree on it if two put it in opposite orders, each by more than any stated margin, and it's otherwise too close to tell if one is within that margin. Signs are counted likewise. A percentage is null where the mean size is within the margin. Agreement between methods doesn't show that they're right.", "quantities": [{"quantity": "1000 over the mean static permittivity", "methods_and_checks": [{"for": ["n = 0"], "about": "DFT in VASP at 0 K, in small ordered cells, from structures that the learned potential PET-MAD proposed. Each functional has its own relaxations. A ferroelectric cell's permittivity is that of one frozen domain. So a dopant or strain that makes it more polar can lower it here, and yet raise it at room temperature, by bringing the Curie point nearer. No such permittivity has a check against measurements. Of the checks against measurements that bear on such cells, r²SCAN+rVV10 passed 1 and missed 2, as the members' records say. Undoped rutile TiO₂ is much too soft here. Its permittivity in r²SCAN+rVV10 is about 270 along a and 440 along c, against a measured 90 and 167 at room temperature, and 115 and 251 at 4 K (Samara and Peercy). So it probably turns polar too readily with strain or dopants. In PBEsol even the stress-free crystal distorts, by its vibration at (½, ½, ¼), which the real one doesn't."}, {"for": ["n = 1 in 16 formula units, Ti₁₄Lu₂O₃₁", "n = 1 in 12 formula units, Ti₁₀Lu₂O₂₃", "n = 1 in 8 formula units, Ti₆Lu₂O₁₅"], "about": "DFT in VASP at 0 K, in small ordered cells, from structures that the learned potential PET-MAD proposed. Each functional has its own relaxations. A ferroelectric cell's permittivity is that of one frozen domain. So a dopant or strain that makes it more polar can lower it here, and yet raise it at room temperature, by bringing the Curie point nearer. No such permittivity has a check against measurements. Of the checks against measurements that bear on such cells, r²SCAN+rVV10 passed 1 and missed 3, as the members' records say. It missed the check of changes with doping and alloying. A doped cell is one arrangement in one shape of cell, either of which can decide the sign of a change. Undoped rutile TiO₂ is much too soft here. Its permittivity in r²SCAN+rVV10 is about 270 along a and 440 along c, against a measured 90 and 167 at room temperature, and 115 and 251 at 4 K (Samara and Peercy). So it probably turns polar too readily with strain or dopants. In PBEsol even the stress-free crystal distorts, by its vibration at (½, ½, ¼), which the real one doesn't."}], "members": [{"member": "n = 0", "note": "Its own record lists a doubt.", "r²SCAN+rVV10": 3.1, "PBEsol": 2.1, "LDA": 4.1}, {"member": "n = 1 in 16 formula units, Ti₁₄Lu₂O₃₁", "note": "As the cell repeats, its added Lu atoms form endless rows of sites under 4.7 Å apart. By formal charges, its ions' shifts give a polarisation in µC/cm² of 10.3 in r²SCAN+rVV10, 11.8 in PBEsol and 9.1 in the LDA. Its own record lists a doubt.", "r²SCAN+rVV10": 9.1, "PBEsol": 9.1, "LDA": 8.2}, {"member": "n = 1 in 12 formula units, Ti₁₀Lu₂O₂₃", "note": "As the cell repeats, its added Lu atoms form endless sheets of sites under 4.7 Å apart. By formal charges, its ions' shifts give a polarisation in µC/cm² of 8.2 in r²SCAN+rVV10, 8.7 in PBEsol and 7.4 in the LDA. Its own record lists a doubt.", "r²SCAN+rVV10": 21.0, "PBEsol": 20.9, "LDA": 18.4}, {"member": "n = 1 in 8 formula units, Ti₆Lu₂O₁₅", "note": "As the cell repeats, its added Lu atoms form endless sheets of sites under 4.7 Å apart. By formal charges, its ions' shifts give a polarisation in µC/cm² of 9.6 in r²SCAN+rVV10, 9.9 in PBEsol and 8.9 in the LDA.", "r²SCAN+rVV10": 29.9, "PBEsol": 28.9, "LDA": 31.2}], "agreement": {"margin": 0.4, "all methods": {"on_each_member's_sign": {"agree": 4, "disagree": 0}, "on_each_pair's_order": {"agree": 6, "disagree": 0}}, "PBEsol against r²SCAN+rVV10": {"on_each_member's_sign": {"agree": 4, "disagree": 0}, "on_each_pair's_order": {"agree": 6, "disagree": 0}, "mean_difference": -0.525, "mean_absolute_difference_as_percent_of_the_mean_size": 3.3, "mean_absolute_difference_in_changes_between_members_as_percent_of_their_mean_size": 4.2}, "LDA against r²SCAN+rVV10": {"on_each_member's_sign": {"agree": 4, "disagree": 0}, "on_each_pair's_order": {"agree": 6, "disagree": 0}, "mean_difference": -0.3, "mean_absolute_difference_as_percent_of_the_mean_size": 9.2, "mean_absolute_difference_in_changes_between_members_as_percent_of_their_mean_size": 14.7}}}, {"quantity": "the permittivity between fields of ±1 MV/cm along the most polarisable axis", "methods_and_checks": [{"for": ["n = 0"], "about": "DFT in VASP at 0 K, in small ordered cells, from structures that the learned potential PET-MAD proposed. Each functional has its own relaxations. Of the checks against measurements that bear on such cells, r²SCAN+rVV10 passed none and missed 1, as the members' records say."}, {"for": ["n = 1 in 16 formula units, Ti₁₄Lu₂O₃₁", "n = 1 in 12 formula units, Ti₁₀Lu₂O₂₃", "n = 1 in 8 formula units, Ti₆Lu₂O₁₅"], "about": "DFT in VASP at 0 K, in small ordered cells, from structures that the learned potential PET-MAD proposed. Each functional has its own relaxations. Of the checks against measurements that bear on such cells, r²SCAN+rVV10 passed none and missed 1, as the members' records say. A doped cell is one arrangement in one shape of cell, either of which can decide the sign of a change."}], "members": [{"member": "n = 0", "note": "Its own record lists a doubt.", "r²SCAN+rVV10": 304.0, "PBEsol": 415.0, "LDA": 272.0}, {"member": "n = 1 in 16 formula units, Ti₁₄Lu₂O₃₁", "note": "As the cell repeats, its added Lu atoms form endless rows of sites under 4.7 Å apart. The field switches it in PBEsol. Its own record lists a doubt.", "r²SCAN+rVV10": 195.0, "PBEsol": 220.0, "LDA": 213.0}, {"member": "n = 1 in 12 formula units, Ti₁₀Lu₂O₂₃", "note": "As the cell repeats, its added Lu atoms form endless sheets of sites under 4.7 Å apart. Its own record lists a doubt.", "r²SCAN+rVV10": 59.5, "PBEsol": 56.8, "LDA": 148.0}, {"member": "n = 1 in 8 formula units, Ti₆Lu₂O₁₅", "note": "As the cell repeats, its added Lu atoms form endless sheets of sites under 4.7 Å apart.", "r²SCAN+rVV10": 38.3, "PBEsol": 39.5, "LDA": 36.1}], "agreement": {"margin": 8.2, "all methods": {"on_each_member's_sign": {"agree": 4, "disagree": 0}, "on_each_pair's_order": {"agree": 6, "disagree": 0}}, "PBEsol against r²SCAN+rVV10": {"on_each_member's_sign": {"agree": 4, "disagree": 0}, "on_each_pair's_order": {"agree": 6, "disagree": 0}, "mean_difference": 33.6, "mean_absolute_difference_as_percent_of_the_mean_size": 23.4, "mean_absolute_difference_in_changes_between_members_as_percent_of_their_mean_size": 39.1}, "LDA against r²SCAN+rVV10": {"on_each_member's_sign": {"agree": 4, "disagree": 0}, "on_each_pair's_order": {"agree": 6, "disagree": 0}, "mean_difference": 18.1, "mean_absolute_difference_as_percent_of_the_mean_size": 23.6, "mean_absolute_difference_in_changes_between_members_as_percent_of_their_mean_size": 40.9}}}, {"quantity": "the gap, in eV", "methods_and_checks": [{"for": ["n = 0"], "about": "DFT in VASP at 0 K, in small ordered cells, from structures that the learned potential PET-MAD proposed. Each functional has its own relaxations, but for the hybrids and any G₀W₀, which are on the r²SCAN+rVV10 structures. Of the checks against measurements that bear on such cells, HSE06 passed 1 and missed none, as the members' records say."}, {"for": ["n = 1 in 16 formula units, Ti₁₄Lu₂O₃₁", "n = 1 in 12 formula units, Ti₁₀Lu₂O₂₃", "n = 1 in 8 formula units, Ti₆Lu₂O₁₅"], "about": "DFT in VASP at 0 K, in small ordered cells, from structures that the learned potential PET-MAD proposed. Each functional has its own relaxations, but for the hybrids and any G₀W₀, which are on the r²SCAN+rVV10 structures. Of the checks against measurements that bear on such cells, HSE06 passed 1 and missed none, as the members' records say. A doped cell is one arrangement in one shape of cell, either of which can decide the sign of a change."}], "members": [{"member": "n = 0", "note": "Its own record lists a doubt.", "r²SCAN+rVV10": 2.21, "PBEsol": 1.87, "LDA": 1.84, "HSE06": 3.4, "dielectric-dependent hybrid": 3.0, "G₀W₀": 3.56}, {"member": "n = 1 in 16 formula units, Ti₁₄Lu₂O₃₁", "note": "As the cell repeats, its added Lu atoms form endless rows of sites under 4.7 Å apart. Its own record lists a doubt.", "r²SCAN+rVV10": 2.48, "PBEsol": 2.12, "LDA": 2.09, "HSE06": 3.69, "dielectric-dependent hybrid": 3.51}, {"member": "n = 1 in 12 formula units, Ti₁₀Lu₂O₂₃", "note": "As the cell repeats, its added Lu atoms form endless sheets of sites under 4.7 Å apart. Its own record lists a doubt.", "r²SCAN+rVV10": 2.34, "PBEsol": 1.96, "LDA": 1.91, "HSE06": 3.58, "dielectric-dependent hybrid": 3.49}, {"member": "n = 1 in 8 formula units, Ti₆Lu₂O₁₅", "note": "As the cell repeats, its added Lu atoms form endless sheets of sites under 4.7 Å apart.", "r²SCAN+rVV10": 2.87, "PBEsol": 2.51, "LDA": 2.45, "HSE06": 4.09, "dielectric-dependent hybrid": 4.15}], "agreement": {"margin": 0.02, "all methods": {"on_each_member's_sign": {"agree": 4, "disagree": 0}, "on_each_pair's_order": {"agree": 5, "disagree": 0, "too_close_to_tell": 1}}, "PBEsol against r²SCAN+rVV10": {"on_each_member's_sign": {"agree": 4, "disagree": 0}, "on_each_pair's_order": {"agree": 6, "disagree": 0}, "mean_difference": -0.36, "mean_absolute_difference_as_percent_of_the_mean_size": 14.5, "mean_absolute_difference_in_changes_between_members_as_percent_of_their_mean_size": 5.7}, "LDA against r²SCAN+rVV10": {"on_each_member's_sign": {"agree": 4, "disagree": 0}, "on_each_pair's_order": {"agree": 6, "disagree": 0}, "mean_difference": -0.402, "mean_absolute_difference_as_percent_of_the_mean_size": 16.3, "mean_absolute_difference_in_changes_between_members_as_percent_of_their_mean_size": 9.9}, "HSE06 against r²SCAN+rVV10": {"on_each_member's_sign": {"agree": 4, "disagree": 0}, "on_each_pair's_order": {"agree": 6, "disagree": 0}, "mean_difference": 1.21, "mean_absolute_difference_as_percent_of_the_mean_size": 49.1, "mean_absolute_difference_in_changes_between_members_as_percent_of_their_mean_size": 7.5}, "dielectric-dependent hybrid against r²SCAN+rVV10": {"on_each_member's_sign": {"agree": 4, "disagree": 0}, "on_each_pair's_order": {"agree": 5, "disagree": 0, "too_close_to_tell": 1}, "mean_difference": 1.06, "mean_absolute_difference_as_percent_of_the_mean_size": 42.9, "mean_absolute_difference_in_changes_between_members_as_percent_of_their_mean_size": 75.0}}}]}